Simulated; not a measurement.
{"series": "Core levels after adsorption of H2S on amorphous HfO₂", "what_changes": "how the surface is ended", "about": "These values are gathered from the members' own records, and the series may have further members that aren't given here. A pair of members is compared in the methods that have both. The methods disagree on it if two put it in opposite orders, each by more than any stated margin, and it's otherwise too close to tell if one is within that margin. Signs are counted likewise. A percentage is null where the mean size is within the margin. Agreement between methods doesn't show that they're right.", "quantities": [{"quantity": "S 2p3/2 binding energy from the clean face's vacuum level, in eV", "methods_and_checks": ["Plane-wave PAW DFT in VASP 6.6.1, as the difference of total energies with and without a core hole, corrected on a surface for the hole's periodic images. Each functional takes the same structure, which r²SCAN+rVV10 in our DFT code relaxed, mostly from a learned potential's proposal. Each element's binding energies are tied to one measured line, so the functionals' agreement on their size shows little, and it's their changes between members that test them. The runs have a frozen core, and on our test molecules r²SCAN's 2p shifts of Al, Si, P and S were on average 6 to 7% larger than all-electron PySCF's, by up to 0.6 eV, and some metals' were off by as large a share or more. A small shift whose initial- and final-state parts nearly cancel can be off by a larger one. A member with unlike atoms of an element gives the sort that its note names. Unless the quantity names an element, that atom can be of another element from one member to the next, as the one that binds comes first. Outside metals each face has its own zero, its vacuum level, so a change of binding energy between faces includes that of their potentials, and spectra wouldn't show it as it stands. Members can differ in their site and coverage, and their own records have the known errors."], "members": [{"member": "amorphous HfO₂ with 6.7 F per nm²", "note": "2p3/2 of S in H2S, bonded to 2 H, and to Hf of the surface; its sort is unchecked against measurements", "r²SCAN": 170.44, "HSE06": 170.49, "PBEsol": 170.36}, {"member": "amorphous HfO₂ with 6.7 OH per nm²", "note": "2p3/2 of S in H2S, bonded to 2 H, and to Hf of the surface; its sort is unchecked against measurements", "r²SCAN": 168.8, "HSE06": 168.86, "PBEsol": 168.66}], "agreement": {"margin": 0.1, "all methods": {"on_each_member's_sign": {"agree": 2, "disagree": 0}, "on_each_pair's_order": {"agree": 1, "disagree": 0}}, "HSE06 against r²SCAN": {"on_each_member's_sign": {"agree": 2, "disagree": 0}, "on_each_pair's_order": {"agree": 1, "disagree": 0}, "mean_difference": 0.055, "mean_absolute_difference_as_percent_of_the_mean_size": 0.0, "mean_absolute_difference_in_changes_between_members_as_percent_of_their_mean_size": 0.6}, "PBEsol against r²SCAN": {"on_each_member's_sign": {"agree": 2, "disagree": 0}, "on_each_pair's_order": {"agree": 1, "disagree": 0}, "mean_difference": -0.11, "mean_absolute_difference_as_percent_of_the_mean_size": 0.1, "mean_absolute_difference_in_changes_between_members_as_percent_of_their_mean_size": 3.7}}}, {"quantity": "shift from free H2S's S bonded to 2 H, in eV", "methods_and_checks": ["Plane-wave PAW DFT in VASP 6.6.1, as the difference of total energies with and without a core hole, corrected on a surface for the hole's periodic images. Each functional takes the same structure, which r²SCAN+rVV10 in our DFT code relaxed, mostly from a learned potential's proposal. Each element's binding energies are tied to one measured line, so the functionals' agreement on their size shows little, and it's their changes between members that test them. The runs have a frozen core, and on our test molecules r²SCAN's 2p shifts of Al, Si, P and S were on average 6 to 7% larger than all-electron PySCF's, by up to 0.6 eV, and some metals' were off by as large a share or more. A small shift whose initial- and final-state parts nearly cancel can be off by a larger one. A member with unlike atoms of an element gives the sort that its note names. Unless the quantity names an element, that atom can be of another element from one member to the next, as the one that binds comes first. Outside metals each face has its own zero, its vacuum level, so a change of binding energy between faces includes that of their potentials, and spectra wouldn't show it as it stands. Members can differ in their site and coverage, and their own records have the known errors."], "members": [{"member": "amorphous HfO₂ with 6.7 F per nm²", "note": "2p3/2 of S in H2S, bonded to 2 H, and to Hf of the surface; counted from free H2S's S bonded to 2 H; its sort is unchecked against measurements", "r²SCAN": 0.24, "HSE06": 0.29, "PBEsol": 0.16}, {"member": "amorphous HfO₂ with 6.7 OH per nm²", "note": "2p3/2 of S in H2S, bonded to 2 H, and to Hf of the surface; counted from free H2S's S bonded to 2 H; its sort is unchecked against measurements", "r²SCAN": -1.4, "HSE06": -1.34, "PBEsol": -1.54}], "agreement": {"margin": 0.1, "all methods": {"on_each_member's_sign": {"agree": 2, "disagree": 0}, "on_each_pair's_order": {"agree": 1, "disagree": 0}}, "HSE06 against r²SCAN": {"on_each_member's_sign": {"agree": 2, "disagree": 0}, "on_each_pair's_order": {"agree": 1, "disagree": 0}, "mean_difference": 0.055, "mean_absolute_difference_as_percent_of_the_mean_size": 6.7, "mean_absolute_difference_in_changes_between_members_as_percent_of_their_mean_size": 0.6}, "PBEsol against r²SCAN": {"on_each_member's_sign": {"agree": 2, "disagree": 0}, "on_each_pair's_order": {"agree": 1, "disagree": 0}, "mean_difference": -0.11, "mean_absolute_difference_as_percent_of_the_mean_size": 13.4, "mean_absolute_difference_in_changes_between_members_as_percent_of_their_mean_size": 3.7}}}, {"quantity": "shift from the substrate's own line, of a surface atom that the species has changed, in eV", "methods_and_checks": ["Plane-wave PAW DFT in VASP 6.6.1, as the difference of total energies with and without a core hole, corrected on a surface for the hole's periodic images. Each functional takes the same structure, which r²SCAN+rVV10 in our DFT code relaxed, mostly from a learned potential's proposal. Each element's binding energies are tied to one measured line, so the functionals' agreement on their size shows little, and it's their changes between members that test them. The runs have a frozen core, and on our test molecules r²SCAN's 2p shifts of Al, Si, P and S were on average 6 to 7% larger than all-electron PySCF's, by up to 0.6 eV, and some metals' were off by as large a share or more. A small shift whose initial- and final-state parts nearly cancel can be off by a larger one. A member with unlike atoms of an element gives the sort that its note names. Unless the quantity names an element, that atom can be of another element from one member to the next, as the one that binds comes first. Outside metals each face has its own zero, its vacuum level, so a change of binding energy between faces includes that of their potentials, and spectra wouldn't show it as it stands. Members can differ in their site and coverage, and their own records have the known errors."], "members": [{"member": "amorphous HfO₂ with 6.7 F per nm²", "note": "4f7/2 of surface Hf bonded to 3 O and 3 F, and to S of the species; its sort is unchecked against measurements", "r²SCAN": 0.68, "HSE06": 0.71, "PBEsol": 0.64}, {"member": "amorphous HfO₂ with 6.7 OH per nm²", "note": "4f7/2 of surface Hf bonded to 6 O, and to S of the species; its sort is unchecked against measurements", "r²SCAN": 0.25, "HSE06": 0.27, "PBEsol": 0.23}], "agreement": {"margin": 0.1, "all methods": {"on_each_member's_sign": {"agree": 2, "disagree": 0}, "on_each_pair's_order": {"agree": 1, "disagree": 0}}, "HSE06 against r²SCAN": {"on_each_member's_sign": {"agree": 2, "disagree": 0}, "on_each_pair's_order": {"agree": 1, "disagree": 0}, "mean_difference": 0.025, "mean_absolute_difference_as_percent_of_the_mean_size": 5.4, "mean_absolute_difference_in_changes_between_members_as_percent_of_their_mean_size": 2.3}, "PBEsol against r²SCAN": {"on_each_member's_sign": {"agree": 2, "disagree": 0}, "on_each_pair's_order": {"agree": 1, "disagree": 0}, "mean_difference": -0.03, "mean_absolute_difference_as_percent_of_the_mean_size": 6.5, "mean_absolute_difference_in_changes_between_members_as_percent_of_their_mean_size": 4.7}}}]}